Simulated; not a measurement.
{"material": "amorphous Dy₀.₇Mg₀.₃O₁.₃₅ on GaN", "family": "amorphous insulators on GaN and silicon carbide", "design": {"channel": "GaN", "host": "Dy", "guest": "Mg", "share": 0.3, "nitrogen": 0}, "what": "one periodic stack of amorphous Dy₀.₇Mg₀.₃O₁.₃₅ and GaN(0001), with two interfaces", "formula": "Dy32Ga120Mg14H18N120O71", "method": "Quenched from the melt with the learned potential PET-MAD, and partly relaxed in r²SCAN (our DFT code) with the channel's inner planes held. The barriers use this stack's line-up, HSE06 edges for the channel, and dielectric-dependent PBE0 edges for the vibrating glass. The channel is two mirrored halves, whose backs are capped with hydrogen and face each other across a gap.", "check_against_measurements": {"summary": "Barriers for holes were compared with 18 photoemission values from three groups, mostly of simple oxides on GaN. A change of insulator within one group's values was 0.63 eV off, against 1.03 eV for predicting no change, but among the metal oxides alone it was hardly better than predicting no change. Barriers for electrons failed the same check (1.6 eV off, no better than no change), and oxynitrides, the interface's own dipole and the other properties are unchecked.", "properties": {"barrier for holes": {"bar": "missed, with an error in a change of 0.63 eV, where 0.5 was allowed and predicting no change gives 1.03", "least_change_taken_as_resolved": "0.65 eV"}}, "failed": {"barrier for electrons": "an error in a change of 1.63 eV, against a bar of 0.50 and 1.60 for predicting no change"}}, "known_limit": "Against 12 measured cases on GaN and SiC, ten of this method's conduction edges were within about 0.8 eV, as often high as low. MgO's was about 3 eV too low, and that of an oxide of Al and Ti 1.5 eV too high. So a change in the barrier for electrons between insulators was no better than predicting none. Where our DFT code holds a lanthanide's 4f shell in the core, it uses pslibrary's PAW files with an added f projector. That projector was set by agreement with VASP, so a repeat in VASP isn't wholly independent.", "caveats": ["The learned potential treated Dy as Y. DFT has Dy with its 4f shell in the core, so the edges leave out any 4f levels.", "By our own rule, a cell is partly crystallised if its cations' strongest Bragg peak is over half a perfect crystal's. Glassy ones have 0.15 to 0.4 of it, and some lie between.", "The hybrid's gaps of these glasses can miss those of real films by about 2 eV either way. Silica's is 9.9 eV against a measured 8.9 (Afanas'ev and Stesmans, 2000), and MgO's barriers on GaN are 2.3 eV for holes and 0.1 for electrons, against a measured 1.2 and 2.8 (Supardan and colleagues, 2019)."], "quench_ps": 13.8, "partly_crystallised": false, "strongest_bragg_peak_of_the_cations": 0.293, "barriers_ev": {"electrons": 1.269, "holes": 1.154}, "r2scan_gap_at_one_k_point_ev": 1.975, "largest_force_left_ev_angstrom": 0.076, "structure_from_learned_potential": {"lattice_angstrom": [[9.567, 5.524, 0.0], [-9.567, 5.524, 0.0], [0.0, 0.0, 47.275]], "sites_fractional": [["Ga", 0.0087, 0.5065, 0.5953], ["Ga", 0.1738, 0.8319, 0.5948], ["Ga", 0.0032, 0.0033, 0.5952], ["Ga", 0.1727, 0.3339, 0.5874], ["Ga", 0.3458, 0.6665, 0.594], ["Ga", 0.3373, 0.1649, 0.5949], ["Ga", 0.5182, 0.4988, 0.5942], ["Ga", 0.6757, 0.8394, 0.5906], ["Ga", 0.5012, 0.9974, 0.5937], ["Ga", 0.6623, 0.322, 0.5937], ["Ga", 0.8322, 0.6698, 0.5862], ["Ga", 0.8356, 0.1635, 0.5964], ["N", 0.1747, 0.6646, 0.5801], ["N", 0.3349, 0.9992, 0.5796], ["N", 0.1714, 0.1667, 0.5796], ["N", 0.3449, 0.4975, 0.5805], ["N", 0.5048, 0.8337, 0.5792], ["N", 0.502, 0.3286, 0.5795], ["N", 0.6681, 0.6687, 0.5767], ["N", 0.8427, 0.0079, 0.5789], ["N", 0.6726, 0.1632, 0.5798], ["N", 0.8356, 0.5001, 0.5818], ["N", 0.0049, 0.8352, 0.5809], ["N", 0.0032, 0.3352, 0.5819], ["Ga", 0.168, 0.6668, 0.5391], ["Ga", 0.334, 0.0002, 0.5389], ["Ga", 0.1676, 0.1651, 0.5382], ["Ga", 0.3365, 0.5015, 0.5383], ["Ga", 0.5001, 0.8339, 0.5384], ["Ga", 0.4996, 0.3322, 0.5387], ["Ga", 0.6652, 0.6668, 0.5365], ["Ga", 0.8351, 0.002, 0.5385], ["Ga", 0.6672, 0.1652, 0.5389], ["Ga", 0.8332, 0.4981, 0.5386], ["Ga", 0.0029, 0.8359, 0.5385], ["Ga", 0.9982, 0.3327, 0.5389], ["N", 0.0, 0.5, 0.525], ["N", 0.1667, 0.8333, 0.525], ["N", 0.0, 0.0, 0.525], ["N", 0.1667, 0.3333, 0.525], ["N", 0.3333, 0.6667, 0.525], ["N", 0.3333, 0.1667, 0.525], ["N", 0.5, 0.5, 0.525], ["N", 0.6667, 0.8333, 0.525], ["N", 0.5, 0.0, 0.525], ["N", 0.6667, 0.3333, 0.525], ["N", 0.8333, 0.6667, 0.525], ["N", 0.8333, 0.1667, 0.525], ["Ga", 0.0, 0.5, 0.4836], ["Ga", 0.1667, 0.8333, 0.4836], ["Ga", 0.0, 0.0, 0.4836], ["Ga", 0.1667, 0.3333, 0.4836], ["Ga", 0.3333, 0.6667, 0.4836], ["Ga", 0.3333, 0.1667, 0.4836], ["Ga", 0.5, 0.5, 0.4836], ["Ga", 0.6667, 0.8333, 0.4836], ["Ga", 0.5, 0.0, 0.4836], ["Ga", 0.6667, 0.3333, 0.4836], ["Ga", 0.8333, 0.6667, 0.4836], ["Ga", 0.8333, 0.1667, 0.4836], ["N", 0.1667, 0.6667, 0.4701], ["N", 0.3333, 1.0, 0.4701], ["N", 0.1667, 0.1667, 0.4701], ["N", 0.3333, 0.5, 0.4701], ["N", 0.5, 0.8333, 0.4701], ["N", 0.5, 0.3333, 0.4701], ["N", 0.6667, 0.6667, 0.4701], ["N", 0.8333, 1.0, 0.4701], ["N", 0.6667, 0.1667, 0.4701], ["N", 0.8333, 0.5, 0.4701], ["N", 0.0, 0.8333, 0.4701], ["N", 1.0, 0.3333, 0.4701], ["Ga", 0.1667, 0.6667, 0.4287], ["Ga", 0.3333, 1.0, 0.4287], ["Ga", 0.1667, 0.1667, 0.4287], ["Ga", 0.3333, 0.5, 0.4287], ["Ga", 0.5, 0.8333, 0.4287], ["Ga", 0.5, 0.3333, 0.4287], ["Ga", 0.6667, 0.6667, 0.4287], ["Ga", 0.8333, 1.0, 0.4287], ["Ga", 0.6667, 0.1667, 0.4287], ["Ga", 0.8333, 0.5, 0.4287], ["Ga", 0.0, 0.8333, 0.4287], ["Ga", 1.0, 0.3333, 0.4287], ["N", 0.0, 0.5, 0.4151], ["N", 0.1667, 0.8333, 0.4151], ["N", 0.0, 0.0, 0.4151], ["N", 0.1667, 0.3333, 0.4151], ["N", 0.3333, 0.6667, 0.4151], ["N", 0.3333, 0.1667, 0.4151], ["N", 0.5, 0.5, 0.4151], ["N", 0.6667, 0.8333, 0.4151], ["N", 0.5, 0.0, 0.4151], ["N", 0.6667, 0.3333, 0.4151], ["N", 0.8333, 0.6667, 0.4151], ["N", 0.8333, 0.1667, 0.4151], ["Ga", 0.0, 0.5, 0.3737], ["Ga", 0.1667, 0.8333, 0.3737], ["Ga", 0.0, 0.0, 0.3737], ["Ga", 0.1667, 0.3333, 0.3737], ["Ga", 0.3333, 0.6667, 0.3737], ["Ga", 0.3333, 0.1667, 0.3737], ["Ga", 0.5, 0.5, 0.3737], ["Ga", 0.6667, 0.8333, 0.3737], ["Ga", 0.5, 0.0, 0.3737], ["Ga", 0.6667, 0.3333, 0.3737], ["Ga", 0.8333, 0.6667, 0.3737], ["Ga", 0.8333, 0.1667, 0.3737], ["N", 0.1667, 0.6667, 0.3602], ["N", 0.3333, 1.0, 0.3602], ["N", 0.1667, 0.1667, 0.3602], ["N", 0.3333, 0.5, 0.3602], ["N", 0.5, 0.8333, 0.3602], ["N", 0.5, 0.3333, 0.3602], ["N", 0.6667, 0.6667, 0.3602], ["N", 0.8333, 1.0, 0.3602], ["N", 0.6667, 0.1667, 0.3602], ["N", 0.8333, 0.5, 0.3602], ["N", 0.0, 0.8333, 0.3602], ["N", 1.0, 0.3333, 0.3602], ["H", 0.3333, 1.0, 0.3386], ["H", 0.1667, 0.1667, 0.3386], ["H", 0.3333, 0.5, 0.3386], ["H", 0.5, 0.8333, 0.3386], ["H", 0.6667, 0.6667, 0.3386], ["H", 0.6667, 0.1667, 0.3386], ["H", 0.8333, 0.5, 0.3386], ["H", 0.0, 0.8333, 0.3386], ["H", 1.0, 0.3333, 0.3386], ["Ga", 0.9901, 0.4951, 0.9987], ["Ga", 0.1586, 0.8273, 0.9952], ["Ga", 0.0008, 0.9991, 0.0014], ["Ga", 0.1593, 0.3321, 0.001], ["Ga", 0.325, 0.6609, 0.997], ["Ga", 0.3333, 0.1696, 0.9984], ["Ga", 0.4958, 0.4995, 0.0003], ["Ga", 0.6604, 0.8301, 0.999], ["Ga", 0.4984, 0.9995, 0.0074], ["Ga", 0.6631, 0.3363, 0.0031], ["Ga", 0.8282, 0.6706, 0.9993], ["Ga", 0.8293, 0.158, 0.9988], ["N", 0.1607, 0.6635, 0.0116], ["N", 0.3278, 0.9973, 0.0115], ["N", 0.1679, 0.1678, 0.0138], ["N", 0.3283, 0.4996, 0.0136], ["N", 0.4926, 0.8288, 0.0131], ["N", 0.494, 0.3321, 0.0145], ["N", 0.6616, 0.6662, 0.0141], ["N", 0.829, 0.9939, 0.0138], ["N", 0.665, 0.1666, 0.0146], ["N", 0.8311, 0.5045, 0.0139], ["N", 0.0009, 0.8318, 0.0135], ["N", 0.9896, 0.3295, 0.0137], ["Ga", 0.1661, 0.6665, 0.0534], ["Ga", 0.3298, 0.9993, 0.0547], ["Ga", 0.1672, 0.1672, 0.0548], ["Ga", 0.3328, 0.5002, 0.0545], ["Ga", 0.4991, 0.8301, 0.0552], ["Ga", 0.4985, 0.3333, 0.0552], ["Ga", 0.6666, 0.6665, 0.0547], ["Ga", 0.8327, 0.9991, 0.0547], ["Ga", 0.6688, 0.1682, 0.0559], ["Ga", 0.8346, 0.502, 0.0549], ["Ga", 0.0004, 0.8327, 0.0544], ["Ga", 0.9985, 0.3332, 0.0546], ["N", 0.0, 0.5, 0.0685], ["N", 0.1667, 0.8333, 0.0685], ["N", 0.0, 0.0, 0.0685], ["N", 0.1667, 0.3333, 0.0685], ["N", 0.3333, 0.6667, 0.0685], ["N", 0.3333, 0.1667, 0.0685], ["N", 0.5, 0.5, 0.0685], ["N", 0.6667, 0.8333, 0.0685], ["N", 0.5, 0.0, 0.0685], ["N", 0.6667, 0.3333, 0.0685], ["N", 0.8333, 0.6667, 0.0685], ["N", 0.8333, 0.1667, 0.0685], ["Ga", 0.0, 0.5, 0.1099], ["Ga", 0.1667, 0.8333, 0.1099], ["Ga", 0.0, 0.0, 0.1099], ["Ga", 0.1667, 0.3333, 0.1099], ["Ga", 0.3333, 0.6667, 0.1099], ["Ga", 0.3333, 0.1667, 0.1099], ["Ga", 0.5, 0.5, 0.1099], ["Ga", 0.6667, 0.8333, 0.1099], ["Ga", 0.5, 0.0, 0.1099], ["Ga", 0.6667, 0.3333, 0.1099], ["Ga", 0.8333, 0.6667, 0.1099], ["Ga", 0.8333, 0.1667, 0.1099], ["N", 0.1667, 0.6667, 0.1234], ["N", 0.3333, 1.0, 0.1234], ["N", 0.1667, 0.1667, 0.1234], ["N", 0.3333, 0.5, 0.1234], ["N", 0.5, 0.8333, 0.1234], ["N", 0.5, 0.3333, 0.1234], ["N", 0.6667, 0.6667, 0.1234], ["N", 0.8333, 1.0, 0.1234], ["N", 0.6667, 0.1667, 0.1234], ["N", 0.8333, 0.5, 0.1234], ["N", 0.0, 0.8333, 0.1234], ["N", 1.0, 0.3333, 0.1234], ["Ga", 0.1667, 0.6667, 0.1648], ["Ga", 0.3333, 1.0, 0.1648], ["Ga", 0.1667, 0.1667, 0.1648], ["Ga", 0.3333, 0.5, 0.1648], ["Ga", 0.5, 0.8333, 0.1648], ["Ga", 0.5, 0.3333, 0.1648], ["Ga", 0.6667, 0.6667, 0.1648], ["Ga", 0.8333, 1.0, 0.1648], ["Ga", 0.6667, 0.1667, 0.1648], ["Ga", 0.8333, 0.5, 0.1648], ["Ga", 0.0, 0.8333, 0.1648], ["Ga", 1.0, 0.3333, 0.1648], ["N", 0.0, 0.5, 0.1784], ["N", 0.1667, 0.8333, 0.1784], ["N", 0.0, 0.0, 0.1784], ["N", 0.1667, 0.3333, 0.1784], ["N", 0.3333, 0.6667, 0.1784], ["N", 0.3333, 0.1667, 0.1784], ["N", 0.5, 0.5, 0.1784], ["N", 0.6667, 0.8333, 0.1784], ["N", 0.5, 0.0, 0.1784], ["N", 0.6667, 0.3333, 0.1784], ["N", 0.8333, 0.6667, 0.1784], ["N", 0.8333, 0.1667, 0.1784], ["Ga", 0.0, 0.5, 0.2197], ["Ga", 0.1667, 0.8333, 0.2197], ["Ga", 0.0, 0.0, 0.2197], ["Ga", 0.1667, 0.3333, 0.2197], ["Ga", 0.3333, 0.6667, 0.2197], ["Ga", 0.3333, 0.1667, 0.2197], ["Ga", 0.5, 0.5, 0.2197], ["Ga", 0.6667, 0.8333, 0.2197], ["Ga", 0.5, 0.0, 0.2197], ["Ga", 0.6667, 0.3333, 0.2197], ["Ga", 0.8333, 0.6667, 0.2197], ["Ga", 0.8333, 0.1667, 0.2197], ["N", 0.1667, 0.6667, 0.2333], ["N", 0.3333, 1.0, 0.2333], ["N", 0.1667, 0.1667, 0.2333], ["N", 0.3333, 0.5, 0.2333], ["N", 0.5, 0.8333, 0.2333], ["N", 0.5, 0.3333, 0.2333], ["N", 0.6667, 0.6667, 0.2333], ["N", 0.8333, 1.0, 0.2333], ["N", 0.6667, 0.1667, 0.2333], ["N", 0.8333, 0.5, 0.2333], ["N", 0.0, 0.8333, 0.2333], ["N", 1.0, 0.3333, 0.2333], ["H", 0.3333, 1.0, 0.2549], ["H", 0.1667, 0.1667, 0.2549], ["H", 0.3333, 0.5, 0.2549], ["H", 0.5, 0.8333, 0.2549], ["H", 0.6667, 0.6667, 0.2549], ["H", 0.6667, 0.1667, 0.2549], ["H", 0.8333, 0.5, 0.2549], ["H", 0.0, 0.8333, 0.2549], ["H", 1.0, 0.3333, 0.2549], ["Dy", 0.1625, 0.1806, 0.9365], ["Dy", 0.0463, 0.959, 0.8801], ["O", 0.6621, 0.343, 0.965], ["Dy", 0.795, 0.5119, 0.6505], ["O", 0.822, 0.3635, 0.6777], ["O", 0.3454, 0.1736, 0.9586], ["O", 0.157, 0.3561, 0.662], ["O", 0.955, 0.5032, 0.7599], ["Mg", 0.2162, 0.6764, 0.6492], ["Mg", 0.9534, 0.1673, 0.7143], ["O", 0.3311, 0.9271, 0.788], ["O", 0.7137, 0.8405, 0.6272], ["O", 0.759, 0.4934, 0.8073], ["O", 0.5096, 0.5846, 0.6979], ["O", 0.9876, 0.7634, 0.7884], ["O", 0.6787, 0.4338, 0.7329], ["Dy", 0.3437, 0.9908, 0.9309], ["O", 0.8405, 0.1632, 0.6366], ["O", 0.1889, 0.8194, 0.6324], ["O", 0.5729, 0.8677, 0.8014], ["Dy", 0.129, 0.2329, 0.8234], ["O", 0.7272, 0.6832, 0.8429], ["O", 0.6998, 0.1611, 0.7888], ["Mg", 0.2743, 0.0132, 0.8184], ["Dy", 0.145, 0.4798, 0.9342], ["O", 0.3276, 0.2503, 0.7085], ["O", 0.5573, 0.1798, 0.9149], ["O", 0.129, 0.3219, 0.9632], ["O", 0.5564, 0.8275, 0.7386], ["O", 0.2314, 0.058, 0.9047], ["Dy", 0.9319, 0.6871, 0.8304], ["O", 0.4704, 0.0313, 0.6902], ["Dy", 0.7396, 0.886, 0.8307], ["O", 0.666, 0.3053, 0.6317], ["Mg", 0.6705, 0.7725, 0.7135], ["Dy", 0.3261, 0.0582, 0.7164], ["O", 0.9687, 0.0645, 0.9084], ["O", 0.086, 0.6128, 0.9004], ["O", 0.1305, 0.8718, 0.8468], ["O", 0.9688, 0.0396, 0.6886], ["O", 0.8338, 0.7893, 0.7352], ["Dy", 0.178, 0.1649, 0.6628], ["O", 0.1872, 0.1046, 0.7988], ["O", 0.3493, 0.6666, 0.8567], ["O", 0.1628, 0.8249, 0.9561], ["O", 0.9967, 0.1545, 0.7535], ["Mg", 0.1973, 0.5281, 0.8259], ["O", 0.9414, 0.3259, 0.9079], ["Dy", 0.8455, 0.3504, 0.8102], ["O", 0.0367, 0.3409, 0.8036], ["Mg", 0.9866, 0.4485, 0.8741], ["O", 0.9679, 0.4838, 0.9589], ["O", 0.1965, 0.9838, 0.6807], ["O", 0.6077, 0.5325, 0.6287], ["Mg", 0.6945, 0.6134, 0.8866], ["Dy", 0.5865, 0.243, 0.8707], ["O", 0.3409, 0.4395, 0.8236], ["O", 0.7997, 0.297, 0.8556], ["Dy", 0.561, 0.4846, 0.821], ["Dy", 0.9437, 0.6439, 0.9318], ["Dy", 0.535, 0.3672, 0.9355], ["O", 0.4981, 0.5, 0.9618], ["O", 0.8346, 0.7038, 0.961], ["Mg", 0.5189, 0.0163, 0.8064], ["Mg", 0.4846, 0.8627, 0.7003], ["O", 0.3215, 0.6449, 0.9581], ["O", 0.8864, 0.7733, 0.9007], ["O", 0.3175, 0.4899, 0.7433], ["O", 0.3261, 0.1566, 0.633], ["O", 0.3896, 0.8741, 0.8995], ["O", 0.4961, 0.0006, 0.6319], ["O", 0.0111, 0.5192, 0.6347], ["O", 0.2396, 0.613, 0.7855], ["Dy", 0.5629, 0.6792, 0.6532], ["O", 0.638, 0.8156, 0.9604], ["Dy", 0.8314, 0.8849, 0.9388], ["Mg", 0.3284, 0.991, 0.6506], ["O", 0.0404, 0.5715, 0.8384], ["Dy", 0.6528, 0.1423, 0.6606], ["Dy", 0.8902, 0.1561, 0.8779], ["O", 0.1357, 0.891, 0.7369], ["Dy", 0.2632, 0.4999, 0.6974], ["O", 0.1145, 0.3639, 0.8599], ["Dy", 0.3555, 0.4797, 0.8741], ["Dy", 0.9831, 0.8504, 0.698], ["Dy", 0.0247, 0.9776, 0.7683], ["Dy", 0.4559, 0.6804, 0.7739], ["O", 0.2765, 0.391, 0.9142], ["O", 0.576, 0.5631, 0.775], ["O", 0.5458, 0.662, 0.9006], ["Dy", 0.7754, 0.2753, 0.9382], ["O", 0.8424, 0.9371, 0.7907], ["Mg", 0.517, 0.8155, 0.8844], ["O", 0.5273, 0.4139, 0.8661], ["O", 0.4632, 0.1108, 0.8359], ["Mg", 0.4885, 0.6489, 0.9426], ["Mg", 0.9773, 0.3487, 0.6558], ["Dy", 0.7385, 0.0215, 0.7633], ["Dy", 0.1059, 0.4027, 0.7603], ["O", 0.736, 0.4803, 0.9093], ["O", 0.0119, 0.0085, 0.963], ["Dy", 0.8255, 0.3574, 0.7235], ["O", 0.6525, 0.8773, 0.6803], ["O", 0.8209, 0.689, 0.6737], ["Dy", 0.7929, 0.6021, 0.7634], ["O", 0.2965, 0.7019, 0.688], ["O", 0.0141, 0.0335, 0.6325], ["O", 0.3664, 0.6513, 0.6319], ["O", 0.7889, 0.123, 0.9615], ["O", 0.9657, 0.0504, 0.8475], ["Dy", 0.4807, 0.4345, 0.7303], ["Mg", 0.8376, 0.9828, 0.654], ["Dy", 0.2269, 0.7594, 0.8702], ["O", 0.7662, 0.1411, 0.7228], ["O", 0.0436, 0.3782, 0.7148], ["O", 0.688, 0.9675, 0.8683], ["Dy", 0.1604, 0.7501, 0.7695]]}, "structure_after_r2scan": {"lattice_angstrom": [[9.567, 5.524, 0.0], [-9.567, 5.524, 0.0], [0.0, 0.0, 47.275]], "sites_fractional": [["Ga", 0.0088, 0.5065, 0.5953], ["Ga", 0.1742, 0.8319, 0.5949], ["Ga", 0.0035, 0.0036, 0.5954], ["Ga", 0.1731, 0.3341, 0.5882], ["Ga", 0.3465, 0.6665, 0.5942], ["Ga", 0.337, 0.165, 0.5951], ["Ga", 0.5188, 0.4992, 0.5944], ["Ga", 0.6759, 0.8394, 0.5911], ["Ga", 0.5013, 0.9979, 0.5942], ["Ga", 0.6623, 0.3225, 0.5942], ["Ga", 0.8317, 0.6704, 0.5868], ["Ga", 0.8355, 0.1634, 0.5966], ["N", 0.1753, 0.6649, 0.5803], ["N", 0.3354, 0.9996, 0.5798], ["N", 0.1714, 0.1669, 0.5798], ["N", 0.3452, 0.4977, 0.5807], ["N", 0.5053, 0.8346, 0.5795], ["N", 0.5024, 0.329, 0.5797], ["N", 0.668, 0.6693, 0.5769], ["N", 0.8427, 0.0077, 0.5792], ["N", 0.6726, 0.1637, 0.5801], ["N", 0.8357, 0.5005, 0.582], ["N", 0.0053, 0.8352, 0.5812], ["N", 0.0032, 0.3351, 0.5821], ["Ga", 0.1683, 0.667, 0.5392], ["Ga", 0.3341, 0.0004, 0.5391], ["Ga", 0.1677, 0.1653, 0.5385], ["Ga", 0.3365, 0.5013, 0.5386], ["Ga", 0.5004, 0.8343, 0.5387], ["Ga", 0.4996, 0.3322, 0.5389], ["Ga", 0.6652, 0.667, 0.5368], ["Ga", 0.835, 0.0021, 0.5387], ["Ga", 0.6672, 0.1652, 0.5392], ["Ga", 0.8331, 0.4983, 0.5388], ["Ga", 0.0029, 0.8358, 0.5387], ["Ga", 0.9983, 0.3326, 0.5391], ["N", 0.0, 0.5, 0.525], ["N", 0.1667, 0.8333, 0.525], ["N", 0.0, 0.0, 0.525], ["N", 0.1667, 0.3333, 0.525], ["N", 0.3333, 0.6667, 0.525], ["N", 0.3333, 0.1667, 0.525], ["N", 0.5, 0.5, 0.525], ["N", 0.6667, 0.8333, 0.525], ["N", 0.5, 0.0, 0.525], ["N", 0.6667, 0.3333, 0.525], ["N", 0.8333, 0.6667, 0.525], ["N", 0.8333, 0.1667, 0.525], ["Ga", 0.0, 0.5, 0.4836], ["Ga", 0.1667, 0.8333, 0.4836], ["Ga", 0.0, 0.0, 0.4836], ["Ga", 0.1667, 0.3333, 0.4836], ["Ga", 0.3333, 0.6667, 0.4836], ["Ga", 0.3333, 0.1667, 0.4836], ["Ga", 0.5, 0.5, 0.4836], ["Ga", 0.6667, 0.8333, 0.4836], ["Ga", 0.5, 0.0, 0.4836], ["Ga", 0.6667, 0.3333, 0.4836], ["Ga", 0.8333, 0.6667, 0.4836], ["Ga", 0.8333, 0.1667, 0.4836], ["N", 0.1667, 0.6667, 0.4701], ["N", 0.3333, 1.0, 0.4701], ["N", 0.1667, 0.1667, 0.4701], ["N", 0.3333, 0.5, 0.4701], ["N", 0.5, 0.8333, 0.4701], ["N", 0.5, 0.3333, 0.4701], ["N", 0.6667, 0.6667, 0.4701], ["N", 0.8333, 1.0, 0.4701], ["N", 0.6667, 0.1667, 0.4701], ["N", 0.8333, 0.5, 0.4701], ["N", 0.0, 0.8333, 0.4701], ["N", 1.0, 0.3333, 0.4701], ["Ga", 0.1667, 0.6667, 0.4287], ["Ga", 0.3333, 1.0, 0.4287], ["Ga", 0.1667, 0.1667, 0.4287], ["Ga", 0.3333, 0.5, 0.4287], ["Ga", 0.5, 0.8333, 0.4287], ["Ga", 0.5, 0.3333, 0.4287], ["Ga", 0.6667, 0.6667, 0.4287], ["Ga", 0.8333, 1.0, 0.4287], ["Ga", 0.6667, 0.1667, 0.4287], ["Ga", 0.8333, 0.5, 0.4287], ["Ga", 0.0, 0.8333, 0.4287], ["Ga", 1.0, 0.3333, 0.4287], ["N", 0.0, 0.5, 0.4151], ["N", 0.1667, 0.8333, 0.4151], ["N", 0.0, 0.0, 0.4151], ["N", 0.1667, 0.3333, 0.4151], ["N", 0.3333, 0.6667, 0.4151], ["N", 0.3333, 0.1667, 0.4151], ["N", 0.5, 0.5, 0.4151], ["N", 0.6667, 0.8333, 0.4151], ["N", 0.5, 0.0, 0.4151], ["N", 0.6667, 0.3333, 0.4151], ["N", 0.8333, 0.6667, 0.4151], ["N", 0.8333, 0.1667, 0.4151], ["Ga", 0.0, 0.5, 0.3737], ["Ga", 0.1667, 0.8333, 0.3737], ["Ga", 0.0, 0.0, 0.3737], ["Ga", 0.1667, 0.3333, 0.3737], ["Ga", 0.3333, 0.6667, 0.3737], ["Ga", 0.3333, 0.1667, 0.3737], ["Ga", 0.5, 0.5, 0.3737], ["Ga", 0.6667, 0.8333, 0.3737], ["Ga", 0.5, 0.0, 0.3737], ["Ga", 0.6667, 0.3333, 0.3737], ["Ga", 0.8333, 0.6667, 0.3737], ["Ga", 0.8333, 0.1667, 0.3737], ["N", 0.1667, 0.6667, 0.3602], ["N", 0.3333, 1.0, 0.3602], ["N", 0.1667, 0.1667, 0.3602], ["N", 0.3333, 0.5, 0.3602], ["N", 0.5, 0.8333, 0.3602], ["N", 0.5, 0.3333, 0.3602], ["N", 0.6667, 0.6667, 0.3602], ["N", 0.8333, 1.0, 0.3602], ["N", 0.6667, 0.1667, 0.3602], ["N", 0.8333, 0.5, 0.3602], ["N", 0.0, 0.8333, 0.3602], ["N", 1.0, 0.3333, 0.3602], ["H", 0.3333, 1.0, 0.3386], ["H", 0.1667, 0.1667, 0.3386], ["H", 0.3333, 0.5, 0.3386], ["H", 0.5, 0.8333, 0.3386], ["H", 0.6667, 0.6667, 0.3386], ["H", 0.6667, 0.1667, 0.3386], ["H", 0.8333, 0.5, 0.3386], ["H", 0.0, 0.8333, 0.3386], ["H", 1.0, 0.3333, 0.3386], ["Ga", 0.9902, 0.4961, 0.9987], ["Ga", 0.1588, 0.8283, 0.9956], ["Ga", 0.0003, 0.0, 0.0014], ["Ga", 0.1593, 0.3331, 0.001], ["Ga", 0.3249, 0.6616, 0.9973], ["Ga", 0.3332, 0.1706, 0.9985], ["Ga", 0.496, 0.5005, 0.0004], ["Ga", 0.6606, 0.8311, 0.9991], ["Ga", 0.4995, 0.0006, 0.0074], ["Ga", 0.6631, 0.3374, 0.003], ["Ga", 0.8288, 0.6718, 0.9994], ["Ga", 0.8289, 0.1596, 0.9989], ["N", 0.1607, 0.6642, 0.0117], ["N", 0.3285, 0.9984, 0.0115], ["N", 0.1678, 0.1688, 0.0137], ["N", 0.3284, 0.5002, 0.0136], ["N", 0.4927, 0.8294, 0.0131], ["N", 0.4941, 0.3331, 0.0145], ["N", 0.6621, 0.6672, 0.0141], ["N", 0.829, 0.9954, 0.0138], ["N", 0.6655, 0.1684, 0.0146], ["N", 0.8314, 0.5056, 0.0138], ["N", 0.001, 0.8331, 0.0135], ["N", 0.99, 0.3308, 0.0137], ["Ga", 0.1658, 0.6664, 0.0534], ["Ga", 0.3298, 0.9995, 0.0546], ["Ga", 0.1671, 0.1674, 0.0547], ["Ga", 0.3328, 0.5002, 0.0545], ["Ga", 0.499, 0.8302, 0.0551], ["Ga", 0.4985, 0.3335, 0.0551], ["Ga", 0.6667, 0.6666, 0.0547], ["Ga", 0.8327, 0.9993, 0.0546], ["Ga", 0.6689, 0.1685, 0.0558], ["Ga", 0.8346, 0.5023, 0.0547], ["Ga", 0.0003, 0.8328, 0.0543], ["Ga", 0.9985, 0.3334, 0.0546], ["N", 0.0, 0.5, 0.0685], ["N", 0.1667, 0.8333, 0.0685], ["N", 0.0, 0.0, 0.0685], ["N", 0.1667, 0.3333, 0.0685], ["N", 0.3333, 0.6667, 0.0685], ["N", 0.3333, 0.1667, 0.0685], ["N", 0.5, 0.5, 0.0685], ["N", 0.6667, 0.8333, 0.0685], ["N", 0.5, 0.0, 0.0685], ["N", 0.6667, 0.3333, 0.0685], ["N", 0.8333, 0.6667, 0.0685], ["N", 0.8333, 0.1667, 0.0685], ["Ga", 0.0, 0.5, 0.1099], ["Ga", 0.1667, 0.8333, 0.1099], ["Ga", 0.0, 0.0, 0.1099], ["Ga", 0.1667, 0.3333, 0.1099], ["Ga", 0.3333, 0.6667, 0.1099], ["Ga", 0.3333, 0.1667, 0.1099], ["Ga", 0.5, 0.5, 0.1099], ["Ga", 0.6667, 0.8333, 0.1099], ["Ga", 0.5, 0.0, 0.1099], ["Ga", 0.6667, 0.3333, 0.1099], ["Ga", 0.8333, 0.6667, 0.1099], ["Ga", 0.8333, 0.1667, 0.1099], ["N", 0.1667, 0.6667, 0.1234], ["N", 0.3333, 1.0, 0.1234], ["N", 0.1667, 0.1667, 0.1234], ["N", 0.3333, 0.5, 0.1234], ["N", 0.5, 0.8333, 0.1234], ["N", 0.5, 0.3333, 0.1234], ["N", 0.6667, 0.6667, 0.1234], ["N", 0.8333, 1.0, 0.1234], ["N", 0.6667, 0.1667, 0.1234], ["N", 0.8333, 0.5, 0.1234], ["N", 0.0, 0.8333, 0.1234], ["N", 1.0, 0.3333, 0.1234], ["Ga", 0.1667, 0.6667, 0.1648], ["Ga", 0.3333, 1.0, 0.1648], ["Ga", 0.1667, 0.1667, 0.1648], ["Ga", 0.3333, 0.5, 0.1648], ["Ga", 0.5, 0.8333, 0.1648], ["Ga", 0.5, 0.3333, 0.1648], ["Ga", 0.6667, 0.6667, 0.1648], ["Ga", 0.8333, 1.0, 0.1648], ["Ga", 0.6667, 0.1667, 0.1648], ["Ga", 0.8333, 0.5, 0.1648], ["Ga", 0.0, 0.8333, 0.1648], ["Ga", 1.0, 0.3333, 0.1648], ["N", 0.0, 0.5, 0.1784], ["N", 0.1667, 0.8333, 0.1784], ["N", 0.0, 0.0, 0.1784], ["N", 0.1667, 0.3333, 0.1784], ["N", 0.3333, 0.6667, 0.1784], ["N", 0.3333, 0.1667, 0.1784], ["N", 0.5, 0.5, 0.1784], ["N", 0.6667, 0.8333, 0.1784], ["N", 0.5, 0.0, 0.1784], ["N", 0.6667, 0.3333, 0.1784], ["N", 0.8333, 0.6667, 0.1784], ["N", 0.8333, 0.1667, 0.1784], ["Ga", 0.0, 0.5, 0.2197], ["Ga", 0.1667, 0.8333, 0.2197], ["Ga", 0.0, 0.0, 0.2197], ["Ga", 0.1667, 0.3333, 0.2197], ["Ga", 0.3333, 0.6667, 0.2197], ["Ga", 0.3333, 0.1667, 0.2197], ["Ga", 0.5, 0.5, 0.2197], ["Ga", 0.6667, 0.8333, 0.2197], ["Ga", 0.5, 0.0, 0.2197], ["Ga", 0.6667, 0.3333, 0.2197], ["Ga", 0.8333, 0.6667, 0.2197], ["Ga", 0.8333, 0.1667, 0.2197], ["N", 0.1667, 0.6667, 0.2333], ["N", 0.3333, 1.0, 0.2333], ["N", 0.1667, 0.1667, 0.2333], ["N", 0.3333, 0.5, 0.2333], ["N", 0.5, 0.8333, 0.2333], ["N", 0.5, 0.3333, 0.2333], ["N", 0.6667, 0.6667, 0.2333], ["N", 0.8333, 1.0, 0.2333], ["N", 0.6667, 0.1667, 0.2333], ["N", 0.8333, 0.5, 0.2333], ["N", 0.0, 0.8333, 0.2333], ["N", 1.0, 0.3333, 0.2333], ["H", 0.3333, 1.0, 0.2549], ["H", 0.1667, 0.1667, 0.2549], ["H", 0.3333, 0.5, 0.2549], ["H", 0.5, 0.8333, 0.2549], ["H", 0.6667, 0.6667, 0.2549], ["H", 0.6667, 0.1667, 0.2549], ["H", 0.8333, 0.5, 0.2549], ["H", 0.0, 0.8333, 0.2549], ["H", 1.0, 0.3333, 0.2549], ["Dy", 0.1606, 0.1812, 0.9364], ["Dy", 0.0426, 0.9595, 0.88], ["O", 0.659, 0.3435, 0.965], ["Dy", 0.7991, 0.514, 0.6504], ["O", 0.8216, 0.3657, 0.678], ["O", 0.3438, 0.175, 0.9586], ["O", 0.1567, 0.3566, 0.6619], ["O", 0.954, 0.5024, 0.7604], ["Mg", 0.2179, 0.6769, 0.6493], ["Mg", 0.9523, 0.1681, 0.7149], ["O", 0.3285, 0.925, 0.7889], ["O", 0.7133, 0.8396, 0.6277], ["O", 0.7579, 0.4961, 0.8073], ["O", 0.5087, 0.5842, 0.6984], ["O", 0.9869, 0.7642, 0.7884], ["O", 0.6766, 0.4324, 0.7338], ["Dy", 0.3425, 0.9923, 0.931], ["O", 0.8388, 0.1636, 0.637], ["O", 0.1894, 0.8194, 0.6326], ["O", 0.5729, 0.8683, 0.8018], ["Dy", 0.1275, 0.235, 0.8234], ["O", 0.7248, 0.6846, 0.843], ["O", 0.699, 0.1602, 0.7896], ["Mg", 0.2721, 0.013, 0.8187], ["Dy", 0.144, 0.4799, 0.9341], ["O", 0.3251, 0.2501, 0.7086], ["O", 0.5549, 0.1815, 0.915], ["O", 0.129, 0.3232, 0.9633], ["O", 0.5562, 0.8294, 0.7391], ["O", 0.227, 0.0545, 0.9049], ["Dy", 0.9311, 0.6893, 0.8304], ["O", 0.4698, 0.0318, 0.6905], ["Dy", 0.7383, 0.8873, 0.8312], ["O", 0.6647, 0.3069, 0.6322], ["Mg", 0.6688, 0.7727, 0.714], ["Dy", 0.3243, 0.0581, 0.7163], ["O", 0.9679, 0.0662, 0.9085], ["O", 0.0871, 0.616, 0.9002], ["O", 0.1274, 0.8722, 0.8469], ["O", 0.9684, 0.0409, 0.689], ["O", 0.8332, 0.7922, 0.7357], ["Dy", 0.1769, 0.1653, 0.6631], ["O", 0.1856, 0.1046, 0.7992], ["O", 0.3474, 0.6672, 0.8574], ["O", 0.1618, 0.8262, 0.9564], ["O", 0.9958, 0.1561, 0.7542], ["Mg", 0.196, 0.5295, 0.826], ["O", 0.9403, 0.329, 0.9079], ["Dy", 0.8443, 0.353, 0.8101], ["O", 0.0352, 0.3424, 0.8038], ["Mg", 0.9865, 0.4509, 0.8739], ["O", 0.9663, 0.4837, 0.9589], ["O", 0.1953, 0.9846, 0.6809], ["O", 0.6097, 0.5344, 0.6289], ["Mg", 0.6928, 0.6143, 0.8869], ["Dy", 0.5857, 0.2445, 0.8708], ["O", 0.3397, 0.4397, 0.8239], ["O", 0.7978, 0.2991, 0.8554], ["Dy", 0.5613, 0.4875, 0.8212], ["Dy", 0.9446, 0.6452, 0.9317], ["Dy", 0.5332, 0.3684, 0.9353], ["O", 0.4976, 0.5012, 0.962], ["O", 0.836, 0.7061, 0.9612], ["Mg", 0.5171, 0.0157, 0.8069], ["Mg", 0.486, 0.8645, 0.7004], ["O", 0.3197, 0.6441, 0.9585], ["O", 0.8855, 0.7742, 0.901], ["O", 0.3168, 0.4904, 0.7435], ["O", 0.3256, 0.1575, 0.6333], ["O", 0.3882, 0.8746, 0.9001], ["O", 0.4959, 0.002, 0.6323], ["O", 0.0112, 0.5195, 0.6348], ["O", 0.2384, 0.6132, 0.7855], ["Dy", 0.5618, 0.678, 0.6536], ["O", 0.6387, 0.817, 0.9606], ["Dy", 0.8312, 0.884, 0.9386], ["Mg", 0.3274, 0.9915, 0.6508], ["O", 0.039, 0.5733, 0.8383], ["Dy", 0.6523, 0.1454, 0.661], ["Dy", 0.8906, 0.1591, 0.8779], ["O", 0.1353, 0.8906, 0.737], ["Dy", 0.2632, 0.4989, 0.6976], ["O", 0.113, 0.364, 0.8602], ["Dy", 0.3552, 0.4805, 0.874], ["Dy", 0.9812, 0.8523, 0.6986], ["Dy", 0.0248, 0.9799, 0.7685], ["Dy", 0.4549, 0.6814, 0.7741], ["O", 0.2734, 0.3905, 0.9139], ["O", 0.5752, 0.5647, 0.7751], ["O", 0.543, 0.661, 0.9009], ["Dy", 0.7731, 0.2773, 0.938], ["O", 0.8443, 0.9397, 0.7914], ["Mg", 0.5158, 0.8162, 0.885], ["O", 0.5273, 0.4151, 0.8663], ["O", 0.4607, 0.1087, 0.8366], ["Mg", 0.4878, 0.6506, 0.9429], ["Mg", 0.977, 0.3491, 0.6561], ["Dy", 0.7375, 0.0209, 0.764], ["Dy", 0.1047, 0.4053, 0.7605], ["O", 0.7357, 0.4827, 0.91], ["O", 0.0099, 0.0097, 0.9631], ["Dy", 0.8253, 0.3586, 0.7237], ["O", 0.6526, 0.876, 0.6807], ["O", 0.8212, 0.6878, 0.6745], ["Dy", 0.7908, 0.6035, 0.7636], ["O", 0.2974, 0.7013, 0.6883], ["O", 0.0136, 0.0346, 0.6328], ["O", 0.3679, 0.6518, 0.6322], ["O", 0.7868, 0.1259, 0.9617], ["O", 0.9638, 0.0526, 0.8477], ["Dy", 0.4791, 0.4341, 0.7307], ["Mg", 0.8367, 0.9833, 0.6542], ["Dy", 0.2275, 0.7634, 0.8702], ["O", 0.7654, 0.1427, 0.7236], ["O", 0.0434, 0.3797, 0.7149], ["O", 0.6871, 0.9692, 0.869], ["Dy", 0.1581, 0.7504, 0.7696]]}, "definitions": "The barrier for holes is the channel's valence edge less the insulator's, and that for electrons is the insulator's conduction edge less the channel's. By our own rule, the glass's valence edge passes over one filled level for every 20 anions, which in oxides usually puts it 0.2 to 0.7 eV under the highest, and with nitrogen can put it further. Its conduction edge passes over up to as many empty levels that are spread over fewer than ten atoms.", "run_times": ["r²SCAN and HSE06 on the channel's crystal in our DFT code (4 atoms): 11 s on 16 vCPUs (Intel Xeon).", "melt, quench and vibrations of the glass with PET-MAD, 6 runs (101 atoms): 882 to 2,712 s each on 4 vCPUs (AMD EPYC, Intel Xeon).", "r²SCAN relaxation of the glass in our DFT code, 6 runs (101 atoms): 106 to 504 s each on 16 vCPUs (AMD EPYC, Intel Xeon).", "levels of the glass in our DFT code, once with HSE06 and twice with dielectric-dependent PBE0, 6 runs (101 atoms): 203 to 520 s each on 16 vCPUs (AMD EPYC, Intel Xeon).", "melt and quench of the insulator on the channel with PET-MAD, 10 runs (285 atoms): 888 to 1,859 s each on 16 vCPUs (AMD EPYC, Intel Xeon).", "r²SCAN relaxation of the stack in our DFT code, 10 runs (375 atoms): 327 to 2,000 s each on 16 vCPUs (AMD EPYC, Intel Xeon)."]}